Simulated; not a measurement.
{"formula": "Cu2Fe3Ti(PO4)6", "space_group": "P1", "property": "electric field gradients and quadrupole couplings", "method": {"name": "r²SCAN+U (U = 3 eV on Cu, 2.5 eV on Fe and 1.4 eV on Ti)", "program": "dft", "known_error": "In our tests on 74 crystals, none a known magnet or with a U, 83 quadrupole couplings lay typically 10% from the measured ones, but small ones can be far off, and in four salts with nearly degenerate d orbitals Fe's Mössbauer splittings were mostly 1.6 to 3 times too large."}, "notes": ["The gradients are for atoms at rest. Vzz is the tensor's principal value of largest size. A coupling is the size of eQVzz/h, for the isotope's tabulated quadrupole moment Q (Stone, IAEA, INDC(NDS)-0833, 2021). A site's number counts its element's sites in the structure's order.", "The gradients are those of the magnetic state, whose order, uneven filling of the orbitals or slight distortion can give a site a gradient or an asymmetry that the structure's symmetry forbids. Where it makes a site's atoms differ, the largest is given. An NQR line leaves out the hyperfine field of that order, which would split it.", "The remaining notes are on the crystal's structure and ground state.", "r²SCAN+U can choose the wrong magnetic order, or give one to a crystal that really has none.", "With a U, an order of the d orbitals can distort a crystal far more than it really does."], "caution": "Some of these results are doubtful; see the notes after them.", "structure": {"cell": {"a": 8.305, "b": 8.32, "c": 8.554, "alpha": 92.48, "beta": 117.91, "gamma": 118.28}, "sites": [["Cu", "1a", 0, 0, 0], ["Cu", "1a", 0.0031, 0.5023, 0.5077], ["Fe", "1a", 0.2921, 0.3605, 0.6546], ["Fe", "1a", 0.2925, 0.8593, 0.1547], ["Fe", "1a", 0.7163, 0.1468, 0.8601], ["Ti", "1a", 0.7084, 0.6419, 0.3572], ["P", "1a", 0.2019, 0.4582, 0.2554], ["P", "1a", 0.2127, 0.9454, 0.4713], ["P", "1a", 0.4775, 0.2436, 0.0376], ["P", "1a", 0.5212, 0.7573, 0.9711], ["P", "1a", 0.7908, 0.0578, 0.5417], ["P", "1a", 0.7965, 0.5465, 0.7548], ["O", "1a", 0.0263, 0.7438, 0.4445], ["O", "1a", 0.0415, 0.2601, 0.0953], ["O", "1a", 0.1665, 0.4471, 0.4175], ["O", "1a", 0.1727, 0.6124, 0.185], ["O", "1a", 0.179, 0.9371, 0.2765], ["O", "1a", 0.1844, 0.1081, 0.5078], ["O", "1a", 0.2981, 0.0841, 0.0594], ["O", "1a", 0.3396, 0.5984, 0.7782], ["O", "1a", 0.359, 0.3064, 0.8847], ["O", "1a", 0.406, 0.8291, 0.0185], ["O", "1a", 0.4263, 0.9797, 0.6243], ["O", "1a", 0.4365, 0.5146, 0.3278], ["O", "1a", 0.57, 0.5015, 0.6845], ["O", "1a", 0.5729, 0.0219, 0.3913], ["O", "1a", 0.5985, 0.1778, 0.9953], ["O", "1a", 0.6283, 0.6859, 0.1253], ["O", "1a", 0.6538, 0.4055, 0.232], ["O", "1a", 0.7075, 0.9168, 0.9586], ["O", "1a", 0.8095, 0.8928, 0.4832], ["O", "1a", 0.8246, 0.0597, 0.7337], ["O", "1a", 0.8254, 0.3898, 0.8178], ["O", "1a", 0.8336, 0.5621, 0.5908], ["O", "1a", 0.9667, 0.7452, 0.9172], ["O", "1a", 0.9711, 0.2578, 0.5626]], "relaxed_in": "r²SCAN+U (U = 3 eV on Cu, 2.5 eV on Fe and 1.4 eV on Ti)", "starting_structure": "a calculated one from the Materials Project"}, "values": {"sites": {"Cu1": {"Vzz_1e21_V_per_m2": -22.5, "asymmetry": 0.24, "Vzz_axis": "at 84° to its shortest bond (to O)", "isotope": "63Cu", "quadrupole_coupling_size_MHz": 120, "highest_NQR_line_MHz": 60.5}, "Cu2": {"Vzz_1e21_V_per_m2": -23.8, "asymmetry": 0.16, "Vzz_axis": "at 87° to its shortest bond (to O)", "isotope": "63Cu", "quadrupole_coupling_size_MHz": 127, "highest_NQR_line_MHz": 63.6}, "Fe1": {"Vzz_1e21_V_per_m2": 2.3, "asymmetry": 0.12}, "Fe2": {"Vzz_1e21_V_per_m2": 2.53, "asymmetry": 0.55}, "Fe3": {"Vzz_1e21_V_per_m2": -3.8, "asymmetry": 0.8}, "Ti": {"Vzz_1e21_V_per_m2": -3.61, "asymmetry": 0.53, "isotope": "49Ti", "quadrupole_coupling_size_MHz": 21.5, "highest_NQR_line_MHz": 4.48}, "P1": {"Vzz_1e21_V_per_m2": 1.74, "asymmetry": 0.45}, "P2": {"Vzz_1e21_V_per_m2": -1.99, "asymmetry": 0.72}, "P3": {"Vzz_1e21_V_per_m2": 1.52, "asymmetry": 0.23}, "P4": {"Vzz_1e21_V_per_m2": 1.67, "asymmetry": 0.22}, "P5": {"Vzz_1e21_V_per_m2": -1.97, "asymmetry": 0.65}, "P6": {"Vzz_1e21_V_per_m2": 1.37, "asymmetry": 0.62}, "O1": {"Vzz_1e21_V_per_m2": 9.81, "asymmetry": 0.83, "isotope": "17O", "quadrupole_coupling_size_MHz": 6.08, "highest_NQR_line_MHz": 1.65}, "O2": {"Vzz_1e21_V_per_m2": 9.79, "asymmetry": 0.83, "isotope": "17O", "quadrupole_coupling_size_MHz": 6.06, "highest_NQR_line_MHz": 1.65}, "O3": {"Vzz_1e21_V_per_m2": 9.82, "asymmetry": 0.85, "isotope": "17O", "quadrupole_coupling_size_MHz": 6.08, "highest_NQR_line_MHz": 1.65}, "O4": {"Vzz_1e21_V_per_m2": 10.4, "asymmetry": 0.18, "isotope": "17O", "quadrupole_coupling_size_MHz": 6.44, "highest_NQR_line_MHz": 1.92}, "O5": {"Vzz_1e21_V_per_m2": -11.2, "asymmetry": 0.48, "isotope": "17O", "quadrupole_coupling_size_MHz": 6.92, "highest_NQR_line_MHz": 1.99}, "O6": {"Vzz_1e21_V_per_m2": 9.57, "asymmetry": 0.68, "isotope": "17O", "quadrupole_coupling_size_MHz": 5.92, "highest_NQR_line_MHz": 1.65}, "O7": {"Vzz_1e21_V_per_m2": -10.1, "asymmetry": 0.85, "isotope": "17O", "quadrupole_coupling_size_MHz": 6.23, "highest_NQR_line_MHz": 1.69}, "O8": {"Vzz_1e21_V_per_m2": 9.08, "asymmetry": 0.81, "isotope": "17O", "quadrupole_coupling_size_MHz": 5.62, "highest_NQR_line_MHz": 1.53}, "O9": {"Vzz_1e21_V_per_m2": 9.87, "asymmetry": 0.19, "isotope": "17O", "quadrupole_coupling_size_MHz": 6.11, "highest_NQR_line_MHz": 1.82}, "O10": {"Vzz_1e21_V_per_m2": 10.8, "asymmetry": 0.2, "isotope": "17O", "quadrupole_coupling_size_MHz": 6.69, "highest_NQR_line_MHz": 1.99}, "O11": {"Vzz_1e21_V_per_m2": 9.68, "asymmetry": 0.28, "isotope": "17O", "quadrupole_coupling_size_MHz": 5.99, "highest_NQR_line_MHz": 1.77}, "O12": {"Vzz_1e21_V_per_m2": 9.73, "asymmetry": 0.08, "isotope": "17O", "quadrupole_coupling_size_MHz": 6.02, "highest_NQR_line_MHz": 1.8}, "O13": {"Vzz_1e21_V_per_m2": 10.1, "asymmetry": 0.16, "isotope": "17O", "quadrupole_coupling_size_MHz": 6.27, "highest_NQR_line_MHz": 1.87}, "O14": {"Vzz_1e21_V_per_m2": 10.3, "asymmetry": 0.24, "isotope": "17O", "quadrupole_coupling_size_MHz": 6.36, "highest_NQR_line_MHz": 1.89}, "O15": {"Vzz_1e21_V_per_m2": 10.2, "asymmetry": 0.13, "isotope": "17O", "quadrupole_coupling_size_MHz": 6.34, "highest_NQR_line_MHz": 1.9}, "O16": {"Vzz_1e21_V_per_m2": 9.84, "asymmetry": 0.17, "isotope": "17O", "quadrupole_coupling_size_MHz": 6.09, "highest_NQR_line_MHz": 1.82}, "O17": {"Vzz_1e21_V_per_m2": 9.17, "asymmetry": 0.47, "isotope": "17O", "quadrupole_coupling_size_MHz": 5.67, "highest_NQR_line_MHz": 1.64}, "O18": {"Vzz_1e21_V_per_m2": 10.0, "asymmetry": 0.85, "isotope": "17O", "quadrupole_coupling_size_MHz": 6.2, "highest_NQR_line_MHz": 1.68}, "O19": {"Vzz_1e21_V_per_m2": 9.42, "asymmetry": 0.08, "isotope": "17O", "quadrupole_coupling_size_MHz": 5.83, "highest_NQR_line_MHz": 1.75}, "O20": {"Vzz_1e21_V_per_m2": 9.08, "asymmetry": 0.76, "isotope": "17O", "quadrupole_coupling_size_MHz": 5.62, "highest_NQR_line_MHz": 1.55}, "O21": {"Vzz_1e21_V_per_m2": 10.1, "asymmetry": 0.15, "isotope": "17O", "quadrupole_coupling_size_MHz": 6.27, "highest_NQR_line_MHz": 1.87}, "O22": {"Vzz_1e21_V_per_m2": 9.72, "asymmetry": 0.87, "isotope": "17O", "quadrupole_coupling_size_MHz": 6.02, "highest_NQR_line_MHz": 1.63}, "O23": {"Vzz_1e21_V_per_m2": -9.61, "asymmetry": 0.96, "isotope": "17O", "quadrupole_coupling_size_MHz": 5.95, "highest_NQR_line_MHz": 1.58}, "O24": {"Vzz_1e21_V_per_m2": 9.67, "asymmetry": 0.99, "isotope": "17O", "quadrupole_coupling_size_MHz": 5.99, "highest_NQR_line_MHz": 1.59}}}, "ground_state": {"method": "r²SCAN+U", "program": "dft", "energy_above_hull_meV_per_atom": 54, "magnetic_order": "ferrimagnetic", "kind_of_order_is_decided_in_this_method": false}, "notes_on_the_results": {"notes": ["By Löwdin's projections, Cu1's d orbitals hold 9.19 electrons, and dxy + dx²−y² − (dxz + dyz)/2 − dz² is −0.69, with z along the axis of Vzz; Cu2's d orbitals hold 9.20 electrons, and dxy + dx²−y² − (dxz + dyz)/2 − dz² is −0.73, with z along the axis of Vzz. These counts move charge from anions to cations, so they compare only between sites with like neighbours, and to about 0.03 electron. A positive imbalance makes Vzz more positive, but uneven p orbitals, which aren't counted, often outweigh it.", "At Fe1, Fe2, Fe3, Ti, P1, P2, P3, P4, P5, P6, O1, O2, O3, O4, O5, O6, O7, O8, O9, O10, O11, O12, O13, O14, O15, O16, O17, O18, O19, O20, O21, O22, O23 and O24, a coarser mesh of k-points may change the gradient by up to a quarter, or by 0.04 × 10²¹ V/m² where it is small.", "Where the asymmetry is near 1, Vzz's sign and axis say little.", "The remaining notes are on the crystal's structure and ground state.", "The crystal's relaxation began in space group R3 with 36 atoms in the primitive cell, and didn't keep that symmetry.", "The magnetic order is undecided, since the lowest states are too close to rank with confidence.", "The electrons with a U may settle in several states, and this is the lowest that a search found in this cell.", "The ground state's Fermi level lies about 0.3 eV below a gap of about 1.4 eV, with 1 hole between them for every 36 atoms.", "The crystal comes out as a metal with its U, which suits insulators: a U favours moments, and an order of charges or orbitals that would open a gap can be missed."]}, "run_times": {"this_property": ["r²SCAN+U single point with electric field gradients, 2 runs (36 atoms, spin-polarised): 4.0 min (5×5×5 k-mesh) and 13 min (252 k-points) on 16 vCPUs (AMD EPYC).", "r²SCAN+U single point (36 atoms, 6×6×6 k-mesh, spin-polarised): 8.4 min on 16 vCPUs (AMD EPYC).", "Together these used 6.9 vCPU-hours."]}}